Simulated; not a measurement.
{"formula": "Y6SeO12", "space_group": "R-3", "property": "point defect", "of": {"defect": "Y vacancy"}, "method": {"name": "HSE06 supercell at one k-point, with the atoms held where r²SCAN left them after a search in PBEsol, and corrected for its size", "program": "VASP 6.6.1, with our DFT code for the band gap and the permittivities, and pydefect 0.10.1 for the correction", "known_error": "This sort of defect wasn't checked systematically, but donors' levels deeper than 0.1 eV were 0.3 eV from measured ones on average, and anion vacancies' 0.5 eV; it binds localised holes less deeply than our study in r²SCAN, by up to 2 eV in the widest gaps."}, "notes": ["Charges from +3 to −3 were calculated, in a supercell of 76 atoms whose images lie 9.7 Å apart. There, at one mean-value k-point, away from Γ, VASP relaxed 71 defect structures with PBEsol, and then, with r²SCAN, the best at each charge that the defect held. A relaxation stops, often at its first step in the second functional, once it is predicted to gain under 4 meV more in the first or 8 meV in the second, and that gain is counted. One that runs out of steps may have up to 50 meV left. The size correction (after Kumagai and Oba) uses a static permittivity of 14.3 to 15.6 by axis.", "At a charge of −1 or above, the vacancy's holes can bond the anions around it in many ways. So further starting structures brought those anions together, or moved one towards the empty site. The most promising new structures, if any, were also relaxed in r²SCAN, and count where it finds them clearly lower. A still lower one isn't ruled out.", "Each charge's spin was chosen at a k-point that splits degenerate levels, and in PBEsol unless another came close there, so a higher one may be the true one. Only the nearest neighbours are listed, so longer bonds may be left out.", "The remaining notes are on the crystal's structure and ground state.", "The gap in r²SCAN is typically 20 to 30% too narrow, by our tests."], "caution": "Some of these results are doubtful; see the notes after them.", "values": {"host_band_gap_eV": 3.92, "stable_charges": [3, 1, -1, -3], "further_charges_may_be_stable": true, "transition_levels": [{"charges": "+3/+1", "above_valence_band_eV": 0.92, "below_conduction_band_eV": 2.99}, {"charges": "+1/-1", "above_valence_band_eV": 1.59, "below_conduction_band_eV": 2.33}, {"charges": "-1/-3", "above_valence_band_eV": 1.97, "below_conduction_band_eV": 1.95}]}, "structure": {"cell": {"a": 9.664, "c": 9.29}, "sites": [["Y", "18f", 0.045, 0.2554, 0.6456], ["Se", "3a", 0, 0, 0], ["O", "18f", 0.0337, 0.2266, 0.4033], ["O", "18f", 0.0436, 0.1772, 0.8925]], "relaxed_in": "r²SCAN", "starting_structure": "a guess, made by putting other elements into another crystal's structure, and relaxing or resizing it with learned potentials"}, "ground_state": {"method": "r²SCAN", "program": "our DFT code", "energy_above_hull_meV_per_atom": 8, "magnetic_order": "none"}, "notes_on_the_results": {"notes": ["VASP then ran HSE06 on eight of the defect's structures and on the perfect cell, with the atoms held. Those are the states that were stable in r²SCAN or might become so, and the hybrid hasn't tested any other charge. The valence-band top is the perfect cell's highest level, moved by r²SCAN's step from its k-point to the true top, and the gap of 3.9 eV is HSE06's by our DFT code.", "A hybrid can put a charge's structures and spins in another order than r²SCAN does, and tends to favour bonds between anions. So any other one that r²SCAN had relaxed was to be repeated too, if by r²SCAN's differences of energy it would come within 0.2 eV of being stable in HSE06, or within 0.8 eV where it has more such bonds than r²SCAN's choice. That added two runs, at a charge of +1 and −1. For the charge of +1, another structure lies 0.04 eV below the first one that HSE06 ran, and takes its place. r²SCAN had put it 0.05 eV above its own choice.", "As the Fermi level rises through the gap, the defect's charge goes from +3 to +1, then −1, then −3. (+3/+1) lies 0.92 eV above the valence-band top and 2.99 eV below the conduction-band bottom. It takes more than one electron at once, but there the charge +2 lies 0.06 eV higher, so near that a negative U isn't shown. (+1/−1) lies 1.59 eV above the valence-band top and 2.33 eV below the conduction-band bottom. It takes more than one electron at once (negative U), and there the charge 0 lies 0.15 eV higher. (−1/−3) lies 1.97 eV above the valence-band top and 1.95 eV below the conduction-band bottom. It takes more than one electron at once (negative U), and there the charge −2 lies 0.10 eV higher.", "Counting from the valence-band top, the study from r²SCAN's energies, in the same gap, has (+3/+2) at 0.76 eV; (+2/+1) at 1.10 eV; (+1/0) at 1.52 eV; (0/−1) at 1.60 eV; (−1/−2) unsettled at 1.78 eV; (−2/−3) at 2.11 eV. That study's energy at a charge of −2 isn't plain r²SCAN's, whose self-interaction tends to spread a carrier. The trapped hole's energy is taken from its orbital, as calculated in the same structure without that carrier.", "At a charge of −3, its 7 nearest O (at first 2.17 to 2.61 Å away) move by up to 0.4 Å outwards. At a charge of −1, its 7 nearest O (at first 2.17 to 2.61 Å away) move by up to 0.3 Å outwards and 0.4 Å inwards, and two O have formed a bond of 1.51 Å. At a charge of +1, one O atom nearby moves 2.1 Å, into the empty site, and then has 2 O at 1.46 to 1.49 Å. At a charge of +3, with two unpaired electrons and 92% of the atoms' spin on four O, one O atom nearby moves 1.0 Å towards the site, and then has 1 O at 1.33 Å, while 2 other O atoms move 0.6 to 0.8 Å towards the site, and 4 atoms have between them formed 2 O–O bonds of 1.33 to 1.36 Å.", "At a charge of +2, HSE06 leaves a force of 2.2 eV/Å, net of any in the perfect cell, on an atom of a localised state that misses being stable by 0.06 eV, so that state might gain up to some tenths of an eV by relaxing. With self-interaction taken out, the study in r²SCAN traps a hole 2.11 eV from the valence-band top, at a charge of −2. Methods can differ by half an eV or more on such a carrier, even on one structure.", "HSE06 often makes so wide a gap too narrow, by a few tenths of an eV or, in the widest, by over 2 eV, so levels may lie further from one edge or both than is given, and one just inside the true gap may be missed."]}, "run_times": {"this_property": ["Our DFT code, r²SCAN single point (19 atoms, 54 k-points): 7 s on 4 vCPUs (Intel Xeon).", "Our DFT code, HSE06 single point with band energies (19 atoms, 54 k-points, bands at 1 k-point): 68 s on 16 vCPUs (Intel Xeon).", "Our DFT code, r²SCAN single point with band energies (19 atoms, 100 k-points, bands at 4 k-points): 12 s on 4 vCPUs (Intel Xeon).", "Our DFT code, r²SCAN DFPT Γ-point phonons, permittivity and Born charges with their ground state (19 atoms, 81 k-points, further k-points of its own for the field's response): 54 s on 16 vCPUs (AMD EPYC).", "pydefect, finite-size charge corrections, 94 runs: 2 to 4 s each on 4 vCPUs, summing to 4.0 min.", "Its runs, timed or not, include those on the perfect crystal, and the semilocal search for the defect's structures."]}}